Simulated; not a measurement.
{"formula": "Nb3Si", "space_group": "Pm-3n", "property": "orbital make-up of the electronic states", "method": {"name": "r²SCAN, with Löwdin's projections of the states", "program": "our DFT code", "known_error": "In our tests on 61 crystals, our DFT code and VASP agreed within 0.05 eV on a centre and 1 point on a share nine times in ten, but another choice of orbitals often changes a share by 10 to 60% of itself, and typically moves a centre by 0.1 eV, or by 0.3 for an early metal's d and 0.7 for a metal's p."}, "notes": ["Our DFT code projects the states on free atoms' orbitals, made orthogonal by Löwdin's method, and our own script averages over energy, so counts and shares are approximate.", "A shell's centre is the mean energy of the middle 80% of its filled states, over all its element's atoms, and its marks are the means around their 10% and 90% points. Its count includes its share of the bonds, so a formally empty shell has one too.", "Energies are from the Fermi level, and states are counted down to −17 eV. A shell may have gaps between its marks, so its centre is a mean and needn't be a level. Weight in a distant band can pull a mark far out, and the centre too.", "Densities of states are of both spins, and are converged to about 5%, except beside narrow peaks and in dips. Those at the Fermi level are averaged over about 0.1 eV, so beside a steep edge they take in its tail.", "The rest of the states lies in shells that aren't named, such as most elements' outer s, or in no orbital, as between the atoms. Most metals' empty p shells aren't projected on, so their neighbours' counts and shares take in part of that weight.", "The remaining notes are on the crystal's structure and ground state.", "A real form can lie above another if it is made at high pressure or temperature. DFT can also misrank two forms, as r²SCAN puts rutile above anatase, and hcp Co above bcc."], "caution": "The crystal's structure or ground state is in some doubt; see the notes after the results.", "values": {"filled_shells": {"Nb 4d": {"electrons_per_atom": 4.3, "centre_eV": -1.97, "lower_mark_eV": -4.5, "upper_mark_eV": -0.3}, "Si 3p": {"electrons_per_atom": 2.8, "centre_eV": -3.29, "lower_mark_eV": -4.7, "upper_mark_eV": -1.0}}, "states_at_the_fermi_level_per_eV_per_atom": 1.3, "mean_states_per_eV_per_atom_in_ranges_from_the_fermi_level": {"−1.5 to 0 eV": 0.98, "−0.3 to 0 eV": 1.4, "0 to 0.3 eV": 0.9, "0 to 1.5 eV": 0.48}, "shares_at_the_fermi_level_percent": {"Nb 4d": 83, "Si 3p": 7, "the rest": 10}, "states_at_the_fermi_level_per_eV_per_atom_of_its_element": {"Nb 4d": 1.44, "Si 3p": 0.34}}, "structure": {"cell": {"a": 5.098}, "sites": [["Nb", "6c", 0.25, 0, 0.5], ["Si", "2a", 0, 0, 0]], "relaxed_in": "r²SCAN", "starting_structure": "a calculated one from the Materials Project"}, "ground_state": {"method": "r²SCAN", "program": "our DFT code", "energy_above_hull_meV_per_atom": 85, "magnetic_order": "none"}, "notes_on_the_results": {"notes": ["Within 1.5 eV of the Fermi level the density of states, per eV and atom and averaged over about 0.1 eV, is highest (1.51) at −0.15 eV. It stays above half of that from −0.88 to +0.18 eV. Within 1.5 eV of the Fermi level it is lowest (0.21) at +0.40 eV.", "The remaining notes are on the crystal's structure and ground state.", "Another structure of this formula, a measured one (COD 2106741) in space group P4_2/n, lies 74 meV per atom below the crystal."]}, "run_times": {"this_property": ["Our DFT code, r²SCAN single point with density of states (8 atoms, 7×7×7 k-mesh, 13×13×13 k-mesh for the density of states): 15 s on 4 vCPUs (Intel Xeon)."]}}